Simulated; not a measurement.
{"formula": "YbCu4Al8", "space_group": "I4/mmm", "property": "shifts of the vibrations at Γ with pressure", "method": {"name": "harmonic modes at Γ, from force constants by perturbation theory in r²SCAN, in cells with 2% less and more volume, with the shape and atoms relaxed", "program": "The DFT code, with our own scripts for the modes and their slopes", "known_error": "In our only test on a metal, Sb, the slope was nearly twice the measured one, while in 14 insulators without moments, half of 62 measured slopes, all under 10 cm⁻¹ per GPa, were met within 0.4."}, "notes": ["A Grüneisen parameter is −d ln ν/d ln V, and a slope is that times the frequency over the bulk modulus, both at zero pressure and 0 K.", "In our tests, two codes' Grüneisen parameters differed by up to 0.15 for lines above 170 cm⁻¹, and mostly by up to 0.4 for those from 90 to 150, and none under 90 was compared. For a line near 90 cm⁻¹ that pressure softens fast, they were −5.9 and −4.4.", "In our tests on 20 non-magnetic metals in r²SCAN, 1.5 times the k-points along each axis changed the highest line's Grüneisen parameter by 3% or less in 18, and by 10 and 14% in the other two.", "The k-points can move a metal's low modes far: in our tests a denser mesh raised one by half in one metal, and made a large imaginary one real in another.", "The values leave out spin–orbit coupling.", "The remaining notes are on the crystal's structure and ground state.", "r²SCAN binds trivalent Yb too weakly, by about 0.6 eV for each Yb atom beyond its usual error, and divalent YbCl₂ by 0.4, in our tests against measurement. It also puts Yb's filled 4f levels too high, which narrows the gap of a compound of divalent Yb or closes it."], "caution": "Some of these results are doubtful; see the notes after them.", "structure": {"cell": {"a": 8.73, "c": 5.078}, "sites": [["Yb", "2a", 0, 0, 0], ["Cu", "8f", 0.25, 0.25, 0.25], ["Al", "8i", 0.3472, 0, 0], ["Al", "8j", 0.2811, 0.5, 0]], "relaxed_in": "r²SCAN", "starting_structure": "a calculated one from the Materials Project"}, "values": {"highest_mode_slope_cm-1_per_GPa": 6.2, "highest_mode_gruneisen_parameter": 1.73, "least_gruneisen_parameter_of_modes_from_50_cm-1": 1.1, "modes": [{"frequency_cm-1": 86, "symmetry": "B1u", "allowed_in": "neither Raman nor infrared", "gruneisen_parameter": 2.2, "slope_cm-1_per_GPa": 1.7, "kinetic_energy_and_motion": "Cu 100%"}, {"frequency_cm-1": 103, "symmetry": "A2u", "allowed_in": "infrared", "gruneisen_parameter": 1.9, "slope_cm-1_per_GPa": 1.7, "kinetic_energy_and_motion": "Yb 58%, Cu 39%"}, {"frequency_cm-1": 114, "symmetry": "Eu", "allowed_in": "infrared", "gruneisen_parameter": 1.8, "slope_cm-1_per_GPa": 1.9, "kinetic_energy_and_motion": "Yb 66%, Cu 28%"}, {"frequency_cm-1": 132, "symmetry": "A2u", "allowed_in": "infrared", "gruneisen_parameter": 1.7, "slope_cm-1_per_GPa": 2.0, "kinetic_energy_and_motion": "Cu 70%, Al 15%"}, {"frequency_cm-1": 142, "symmetry": "A1u", "allowed_in": "neither Raman nor infrared", "gruneisen_parameter": 2.3, "slope_cm-1_per_GPa": 3.0, "kinetic_energy_and_motion": "Cu 100%"}, {"frequency_cm-1": 143, "symmetry": "B2u", "allowed_in": "neither Raman nor infrared", "gruneisen_parameter": 1.9, "slope_cm-1_per_GPa": 2.5, "kinetic_energy_and_motion": "Cu 96%"}, {"frequency_cm-1": 146, "symmetry": "Eu", "allowed_in": "infrared", "gruneisen_parameter": 2.0, "slope_cm-1_per_GPa": 2.7, "kinetic_energy_and_motion": "Cu 95%"}, {"frequency_cm-1": 159, "symmetry": "B1u", "allowed_in": "neither Raman nor infrared", "gruneisen_parameter": 2.1, "slope_cm-1_per_GPa": 3.0, "kinetic_energy_and_motion": "Cu 100%"}, {"frequency_cm-1": 164, "symmetry": "Eg", "allowed_in": "Raman", "gruneisen_parameter": 1.6, "slope_cm-1_per_GPa": 2.4, "kinetic_energy_and_motion": "Al 100%"}, {"frequency_cm-1": 174, "symmetry": "B1g", "allowed_in": "Raman", "gruneisen_parameter": 1.1, "slope_cm-1_per_GPa": 1.7, "kinetic_energy_and_motion": "Al 100%"}, {"frequency_cm-1": 177, "symmetry": "B2u", "allowed_in": "neither Raman nor infrared", "gruneisen_parameter": 1.71, "slope_cm-1_per_GPa": 2.7, "kinetic_energy_and_motion": "Al 100%"}, {"frequency_cm-1": 196, "symmetry": "A2u", "allowed_in": "infrared", "gruneisen_parameter": 1.88, "slope_cm-1_per_GPa": 3.3, "kinetic_energy_and_motion": "Al 55%, Cu 45%"}, {"frequency_cm-1": 201, "symmetry": "Eu", "allowed_in": "infrared", "gruneisen_parameter": 1.94, "slope_cm-1_per_GPa": 3.5, "kinetic_energy_and_motion": "Al 66%, Cu 30%"}, {"frequency_cm-1": 218, "symmetry": "Eu", "allowed_in": "infrared", "gruneisen_parameter": 1.89, "slope_cm-1_per_GPa": 3.7, "kinetic_energy_and_motion": "Cu 69%, Al 31%"}, {"frequency_cm-1": 236, "symmetry": "A2g", "allowed_in": "neither Raman nor infrared", "gruneisen_parameter": 1.92, "slope_cm-1_per_GPa": 4.1, "kinetic_energy_and_motion": "Al 100%"}, {"frequency_cm-1": 244, "symmetry": "Eu", "allowed_in": "infrared", "gruneisen_parameter": 1.46, "slope_cm-1_per_GPa": 3.2, "kinetic_energy_and_motion": "Al 83%"}, {"frequency_cm-1": 255, "symmetry": "B2g", "allowed_in": "Raman", "gruneisen_parameter": 1.86, "slope_cm-1_per_GPa": 4.3, "kinetic_energy_and_motion": "Al 100%"}, {"frequency_cm-1": 293, "symmetry": "A2g", "allowed_in": "neither Raman nor infrared", "gruneisen_parameter": 1.74, "slope_cm-1_per_GPa": 4.6, "kinetic_energy_and_motion": "Al 100%"}, {"frequency_cm-1": 301, "symmetry": "Eu", "allowed_in": "infrared", "gruneisen_parameter": 1.78, "slope_cm-1_per_GPa": 4.9, "kinetic_energy_and_motion": "Al 89%"}, {"frequency_cm-1": 301, "symmetry": "A1g", "allowed_in": "Raman", "gruneisen_parameter": 1.79, "slope_cm-1_per_GPa": 4.9, "kinetic_energy_and_motion": "Al 100%"}, {"frequency_cm-1": 315, "symmetry": "A2u", "allowed_in": "infrared", "gruneisen_parameter": 1.68, "slope_cm-1_per_GPa": 4.8, "kinetic_energy_and_motion": "Al 92%"}, {"frequency_cm-1": 316, "symmetry": "Eg", "allowed_in": "Raman", "gruneisen_parameter": 1.56, "slope_cm-1_per_GPa": 4.5, "kinetic_energy_and_motion": "Al 100%"}, {"frequency_cm-1": 321, "symmetry": "B2u", "allowed_in": "neither Raman nor infrared", "gruneisen_parameter": 1.65, "slope_cm-1_per_GPa": 4.8, "kinetic_energy_and_motion": "Al 96%"}, {"frequency_cm-1": 336, "symmetry": "B1g", "allowed_in": "Raman", "gruneisen_parameter": 1.44, "slope_cm-1_per_GPa": 4.4, "kinetic_energy_and_motion": "Al 100%"}, {"frequency_cm-1": 352, "symmetry": "A1g", "allowed_in": "Raman", "gruneisen_parameter": 1.4, "slope_cm-1_per_GPa": 4.5, "kinetic_energy_and_motion": "Al 100%"}, {"frequency_cm-1": 360, "symmetry": "Eu", "allowed_in": "infrared", "gruneisen_parameter": 1.83, "slope_cm-1_per_GPa": 6.0, "kinetic_energy_and_motion": "Al 88%"}, {"frequency_cm-1": 395, "symmetry": "B2g", "allowed_in": "Raman", "gruneisen_parameter": 1.73, "slope_cm-1_per_GPa": 6.2, "kinetic_energy_and_motion": "Al 100%"}], "bulk_modulus_GPa": 110, "percent_change_of_axes_for_1_percent_of_volume": {"a": 0.33, "c": 0.34}}, "ground_state": {"method": "r²SCAN", "program": "dft", "energy_above_hull_meV_per_atom": 0, "magnetic_order": "none"}, "notes_on_the_results": {"notes": ["If it's really a metal, free electrons largely hide the infrared lines.", "A separate calculation of its harmonic spectrum, by frozen waves, found no imaginary mode at its own wavevectors.", "The remaining notes are on the crystal's structure and ground state.", "Spin–orbit coupling takes the ground state's density of states at the Fermi level from 0.24 to 0.31 per eV per atom."]}, "run_times": {"this_property": ["r²SCAN relaxation in a fixed cell, 5 runs (13 atoms, 500 k-points): from 8 s to 14 s (both of those: 2 steps) on 16 vCPUs, summing to 49 s.", "r²SCAN DFPT Γ-point phonons with their ground state, 3 runs (13 atoms, 500 k-points): 8.7 to 9.3 min each on 16 vCPUs (AMD EPYC), summing to 27 min.", "Together these used 7.3 vCPU-hours."]}}